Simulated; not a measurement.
{"formula": "K3Pu2ZrSe6", "space_group": "C2/m", "property": "plasma frequency and Fermi velocity", "method": {"name": "r²SCAN+rVV10", "program": "The DFT code and BoltzTraP2 26.3.1", "known_error": "In our tests on 28 metals, its plasma frequencies missed the measured ones by 13% in the median and were mostly too high, most of all in the magnets Fe and FeSn, at 1.7 and 2.6 times the measured."}, "notes": ["BoltzTraP2 interpolated the bands from 3876 irreducible k-points. The sums over the Fermi surface are at 300 K, without spin–orbit coupling. The plasma frequency is Drude's, unscreened. All electrons are taken to have one mean free path λ, which isn't calculated. Correlations that make electrons heavier are left out.", "In reality an actinide's 5f bands are much changed by spin–orbit coupling and by correlation, which are left out, so these figures are only a rough guide wherever those bands reach the Fermi level.", "These are the figures of the magnetic order that is given, and can change much with that order.", "The remaining notes are on the crystal's structure and ground state.", "A partly filled 5f shell has several states in r²SCAN, and a calculation can end in one that is up to 0.1 eV per atom above the lowest, with another gap and another ranking of the magnetic orders. In our tests, r²SCAN's volumes for metals with moments on plutonium ran from 6% too small to 10% too large.", "The ground state's moments on plutonium are the spins alone, without the orbital moments that spin–orbit coupling brings. The real moments on plutonium, and their order, may be quite different, and in many such metals they vanish.", "DFT can miss strong correlation in the 5f bands of plutonium, so the real states at the Fermi level may be quite different.", "r²SCAN+rVV10 can give a metal moments that are too large, or that the real one lacks, and can choose the wrong order."], "caution": "The crystal's structure or ground state is in some doubt; see the notes after the results.", "values": {"plasma_frequency_eV": 0.6, "rms_fermi_velocity_1e5_m_per_s": 1.0, "resistivity_times_mean_free_path_1e-16_ohm_m2": 160, "lowest_plasma_frequency_eV": 0.33, "highest_plasma_frequency_eV": 0.74, "resistivity_times_mean_free_path_along_best_axis_1e-16_ohm_m2": 96.9, "resistivity_times_mean_free_path_along_worst_axis_1e-16_ohm_m2": 497, "spin_polarisation_of_current_percent": 100}, "structure": {"cell": {"a": 7.198, "b": 12.627, "c": 7.925, "beta": 108.01}, "sites": [["K", "2a", 0, 0, 0], ["K", "4g", 0, 0.3288, 0], ["Pu", "4h", 0, 0.1657, 0.5], ["Zr", "2d", 0, 0.5, 0.5], ["Se", "4i", 0.2545, 0, 0.7093], ["Se", "8j", 0.2255, 0.3437, 0.7072]], "relaxed_in": "r²SCAN+rVV10", "starting_structure": "a calculated one from the Alexandria database"}, "ground_state": {"method": "r²SCAN+rVV10", "program": "dft", "energy_above_hull_meV_per_atom": 9, "magnetic_order": "ferromagnetic", "kind_of_order_is_decided_in_this_method": false}, "notes_on_the_results": {"notes": ["The plasma frequency is 0.74 eV along a, 0.66 along b and 0.33 normal to the ab plane, with a root mean square of 0.60.", "The resistivity times λ is 96.9 × 10⁻¹⁶ Ω m² along a, 156 along b and 497 normal to the ab plane, with a harmonic mean of 160.", "The mean plasma frequency is 0.60 eV for the majority spin and 0.00 eV for the minority spin, which add in squares. In these sums the two spins have 0.40 and 0.00 states per eV and atom. With one relaxation time, the current's spin polarisation is 100%, in favour of the majority spin.", "The remaining notes are on the crystal's structure and ground state.", "The magnetic order is undecided, since the lowest states are too close to rank with confidence."]}, "run_times": {"this_property": ["r²SCAN+rVV10 single point with band energies, 17 runs (12 atoms, 384 k-points, spin-polarised): from 2.8 min (bands at 320 k-points) to 8.6 min (bands at 460 k-points) on 16 vCPUs, summing to 83 min.", "BoltzTraP2, band interpolation and Boltzmann transport, 4 runs (12 atoms): from 3 s (10 bands, 77 irreducible k-points) to 15 s (10 bands, 1,379 irreducible k-points) on 4 vCPUs (AMD EPYC), summing to 26 s.", "BoltzTraP2, band interpolation and Boltzmann transport (12 atoms, 10 bands, 3,876 irreducible k-points): 36 s on 32 vCPUs (Intel Xeon).", "Together these used 22 vCPU-hours."]}}